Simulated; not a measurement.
{"formula": "Ag2SnTe3", "space_group": "Fdd2", "property": "Bader charges", "method": {"name": "r²SCAN+rVV10, with Bader's analysis of the density", "program": "our DFT code", "known_error": "In our tests on over 100 crystals, our DFT code's and VASP's mean charges of an element differed by 0.01 e in the median, and by about 0.3 e at most, in perchlorates, where our DFT code's match a calculation with all the electrons."}, "notes": ["A Bader charge is not an oxidation state: in a salt it's usually smaller, and in an alloy it also counts how the atoms share the space.", "Our own script averages the atoms' charges, and gives any maximum of the density on a bond between two like atoms of a non-metal or metalloid to those atoms.", "Electrons between the atoms, as in an electride, count as an atom's unless the density has a maximum there.", "The values leave out spin–orbit coupling.", "The remaining notes are on the crystal's structure and ground state.", "r²SCAN+rVV10 puts Cu's and Ag's filled d levels too high, so such a compound's gap is typically 0.6 to 1.1 eV too narrow, and can close."], "structure": {"cell": {"a": 9.09, "b": 27.356, "c": 12.682}, "sites": [["Ag", "8a", 0, 0, 0], ["Ag", "8a", 0, 0, 0.4868], ["Ag", "16b", 0.0185, 0.1726, 0.4916], ["Sn", "16b", 0.0143, 0.3342, 0.4931], ["Te", "16b", 0.003, 0.0812, 0.8624], ["Te", "16b", -0.0007, 0.4137, 0.8784], ["Te", "16b", 0.0053, 0.2467, 0.8659]], "relaxed_in": "r²SCAN+rVV10", "starting_structure": "a calculated one from the Alexandria database"}, "values": {"mean_charges_e": {"Ag": 0.13, "Sn": 0.78, "Te": -0.35}, "mean_basin_volumes_Å3": {"Ag": 25.3, "Sn": 26.8, "Te": 39.9}}, "ground_state": {"method": "r²SCAN+rVV10", "program": "our DFT code", "energy_above_hull_meV_per_atom": 40, "magnetic_order": "none"}, "run_times": {"this_property": ["Our DFT code, r²SCAN+rVV10 single point with Bader charges (24 atoms, 48 k-points): 61 s on 16 vCPUs (AMD EPYC)."]}}